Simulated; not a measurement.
{"formula": "C30H32N2", "space_group": "P-1", "property": "electric field gradients and quadrupole couplings", "method": {"name": "r²SCAN+rVV10", "program": "dft", "known_error": "In our tests on 74 crystals, 83 quadrupole couplings of various elements lay typically 10% from the measured ones, and within 25% four times in five, though small ones can be far off."}, "notes": ["The gradients are for atoms at rest. Vzz is the tensor's principal value of largest size. A coupling is the size of eQVzz/h, for the isotope's tabulated quadrupole moment Q (Stone, IAEA, INDC(NDS)-0833, 2021). A site's number counts its element's sites in the structure's order.", "Our tests had no ²H, and no ¹⁴N in a molecule. Where water or a CH₃, NH₃ or NH₄ group turns, a measured coupling is an average, and can be far smaller.", "The remaining notes are on the crystal's structure and ground state.", "In a crystal of molecules, the gap in r²SCAN+rVV10 was typically 35 to 45% narrower than by G₀W₀ in our tests."], "structure": {"cell": {"a": 5.576, "b": 9.653, "c": 10.861, "alpha": 100.24, "beta": 100.88, "gamma": 90.48}, "sites": [["C", "2i", 0.0457, 0.3622, 0.2964], ["C", "2i", 0.0523, 0.4664, 0.2235], ["C", "2i", 0.1222, 0.4313, 0.7783], ["C", "2i", 0.1314, 0.997, 0.5349], ["C", "2i", 0.1353, 0.6412, 0.6311], ["C", "2i", 0.138, 0.7505, 0.5485], ["C", "2i", 0.2563, 0.062, 0.8917], ["C", "2i", 0.2894, 0.172, 0.9956], ["C", "2i", 0.3053, 0.4351, 0.7077], ["C", "2i", 0.3113, 0.5397, 0.6353], ["C", "2i", 0.3446, 0.7491, 0.063], ["C", "2i", 0.4002, 0.9171, 0.7057], ["C", "2i", 0.4234, 0.0445, 0.8098], ["C", "2i", 0.3778, 0.8596, 0.167], ["C", "2i", 0.4897, 0.2667, 0.0188], ["H", "2i", -0.0321, 0.7383, 0.4783], ["H", "2i", 0.1183, 0.3496, 0.8347], ["H", "2i", 0.1022, -0.013, 0.874], ["H", "2i", 0.1818, 0.2823, 0.298], ["H", "2i", 0.1592, 0.1836, 0.059], ["H", "2i", 0.1946, 0.4683, 0.168], ["H", "2i", 0.1938, 0.0997, 0.5934], ["H", "2i", 0.2509, 0.9739, 0.464], ["H", "2i", 0.1889, 0.6753, 0.0449], ["H", "2i", 0.2874, 0.73, 0.494], ["H", "2i", 0.246, 0.8729, 0.2298], ["H", "2i", 0.4442, 0.3572, 0.7103], ["H", "2i", 0.4567, 0.5441, 0.5824], ["H", "2i", 0.4289, 0.8246, 0.7513], ["H", "2i", 0.5184, 0.3524, 0.1002], ["H", "2i", 0.4522, 0.0788, 0.3488], ["N", "2i", 0.1606, 0.8948, 0.6206]], "relaxed_in": "r²SCAN+rVV10", "starting_structure": "a measured one from the Crystallography Open Database"}, "values": {"sites": {"C1": {"Vzz_1e21_V_per_m2": 2.81, "asymmetry": 0.16}, "C2": {"Vzz_1e21_V_per_m2": 3.0, "asymmetry": 0.15}, "C3": {"Vzz_1e21_V_per_m2": 2.98, "asymmetry": 0.08}, "C4": {"Vzz_1e21_V_per_m2": 1.99, "asymmetry": 0.4}, "C5": {"Vzz_1e21_V_per_m2": 2.89, "asymmetry": 0.33}, "C6": {"Vzz_1e21_V_per_m2": 1.96, "asymmetry": 0.59}, "C7": {"Vzz_1e21_V_per_m2": 2.9, "asymmetry": 0.12}, "C8": {"Vzz_1e21_V_per_m2": 2.92, "asymmetry": 0.17}, "C9": {"Vzz_1e21_V_per_m2": 3.0, "asymmetry": 0.12}, "C10": {"Vzz_1e21_V_per_m2": 2.8, "asymmetry": 0.21}, "C11": {"Vzz_1e21_V_per_m2": 2.93, "asymmetry": 0.19}, "C12": {"Vzz_1e21_V_per_m2": 2.03, "asymmetry": 0.54}, "C13": {"Vzz_1e21_V_per_m2": 2.87, "asymmetry": 0.33}, "C14": {"Vzz_1e21_V_per_m2": 2.72, "asymmetry": 0.23}, "C15": {"Vzz_1e21_V_per_m2": 2.91, "asymmetry": 0.11}, "H1": {"Vzz_1e21_V_per_m2": 2.73, "asymmetry": 0.05, "isotope": "2H", "quadrupole_coupling_size_MHz": 0.189, "highest_NQR_line_MHz": 0.144}, "H2": {"Vzz_1e21_V_per_m2": 2.86, "asymmetry": 0.06, "isotope": "2H", "quadrupole_coupling_size_MHz": 0.198, "highest_NQR_line_MHz": 0.152}, "H3": {"Vzz_1e21_V_per_m2": 2.89, "asymmetry": 0.06, "isotope": "2H", "quadrupole_coupling_size_MHz": 0.2, "highest_NQR_line_MHz": 0.152}, "H4": {"Vzz_1e21_V_per_m2": 2.87, "asymmetry": 0.06, "isotope": "2H", "quadrupole_coupling_size_MHz": 0.198, "highest_NQR_line_MHz": 0.152}, "H5": {"Vzz_1e21_V_per_m2": 2.87, "asymmetry": 0.06, "isotope": "2H", "quadrupole_coupling_size_MHz": 0.199, "highest_NQR_line_MHz": 0.152}, "H6": {"Vzz_1e21_V_per_m2": 2.88, "asymmetry": 0.06, "isotope": "2H", "quadrupole_coupling_size_MHz": 0.199, "highest_NQR_line_MHz": 0.152}, "H7": {"Vzz_1e21_V_per_m2": 2.69, "asymmetry": 0.06, "isotope": "2H", "quadrupole_coupling_size_MHz": 0.186, "highest_NQR_line_MHz": 0.142}, "H8": {"Vzz_1e21_V_per_m2": 2.56, "asymmetry": 0.04, "isotope": "2H", "quadrupole_coupling_size_MHz": 0.177, "highest_NQR_line_MHz": 0.135}, "H9": {"Vzz_1e21_V_per_m2": 2.9, "asymmetry": 0.06, "isotope": "2H", "quadrupole_coupling_size_MHz": 0.201, "highest_NQR_line_MHz": 0.153}, "H10": {"Vzz_1e21_V_per_m2": 2.5, "asymmetry": 0.05, "isotope": "2H", "quadrupole_coupling_size_MHz": 0.173, "highest_NQR_line_MHz": 0.132}, "H11": {"Vzz_1e21_V_per_m2": 2.84, "asymmetry": 0.07, "isotope": "2H", "quadrupole_coupling_size_MHz": 0.197, "highest_NQR_line_MHz": 0.151}, "H12": {"Vzz_1e21_V_per_m2": 2.87, "asymmetry": 0.05, "isotope": "2H", "quadrupole_coupling_size_MHz": 0.198, "highest_NQR_line_MHz": 0.151}, "H13": {"Vzz_1e21_V_per_m2": 2.9, "asymmetry": 0.06, "isotope": "2H", "quadrupole_coupling_size_MHz": 0.2, "highest_NQR_line_MHz": 0.153}, "H14": {"Vzz_1e21_V_per_m2": 2.66, "asymmetry": 0.05, "isotope": "2H", "quadrupole_coupling_size_MHz": 0.184, "highest_NQR_line_MHz": 0.14}, "H15": {"Vzz_1e21_V_per_m2": 2.86, "asymmetry": 0.06, "isotope": "2H", "quadrupole_coupling_size_MHz": 0.198, "highest_NQR_line_MHz": 0.151}, "H16": {"Vzz_1e21_V_per_m2": 2.53, "asymmetry": 0.05, "isotope": "2H", "quadrupole_coupling_size_MHz": 0.175, "highest_NQR_line_MHz": 0.133}, "N": {"Vzz_1e21_V_per_m2": -11.2, "asymmetry": 0.01, "Vzz_axis": "at 71° to its shortest bond (to C)", "isotope": "14N", "quadrupole_coupling_size_MHz": 5.52, "highest_NQR_line_MHz": 4.15}}}, "ground_state": {"method": "r²SCAN+rVV10", "program": "dft", "energy_above_hull_meV_per_atom": 152, "magnetic_order": "none"}, "notes_on_the_results": {"notes": ["By Löwdin's projections, N's p orbital along the axis of Vzz holds 1.68 electrons, and the two across it 1.12 each on average. These counts move charge from anions to cations, so they compare only between sites with like neighbours, and to about 0.03 electron. In our tests such counts followed large changes of a gradient, but not always those of about 10%.", "The remaining notes are on the crystal's structure and ground state.", "Its volume ends 8% smaller than in the measured structure from which it began. The calculation leaves out thermal and zero-point expansion."]}, "run_times": {"this_property": ["r²SCAN+rVV10 single point with electric field gradients (64 atoms, 72 k-points): 24 s on 16 vCPUs (Intel Xeon).", "r²SCAN+rVV10 single point (64 atoms, 72 k-points): 52 s on 16 vCPUs (Intel Xeon).", "Together these used 20 vCPU-minutes."]}}